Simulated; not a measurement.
{"formula": "Sc2ZnN", "space_group": "Cmcm", "property": "plasma frequency and Fermi velocity", "method": {"name": "r²SCAN", "program": "The DFT code and BoltzTraP2 26.3.1", "known_error": "In our tests on 28 metals, its plasma frequencies missed the measured ones by 13% in the median and were mostly too high, most of all in the magnets Fe and FeSn, at 1.7 and 2.6 times the measured."}, "notes": ["BoltzTraP2 interpolated the bands from 2070 irreducible k-points. The sums over the Fermi surface are at 300 K, without spin–orbit coupling. The plasma frequency is Drude's, unscreened. All electrons are taken to have one mean free path λ, which isn't calculated. Correlations that make electrons heavier are left out."], "values": {"plasma_frequency_eV": 2.88, "rms_fermi_velocity_1e5_m_per_s": 3.26, "resistivity_times_mean_free_path_1e-16_ohm_m2": 21.1, "lowest_plasma_frequency_eV": 1.35, "highest_plasma_frequency_eV": 4.28, "resistivity_times_mean_free_path_along_best_axis_1e-16_ohm_m2": 10.1, "resistivity_times_mean_free_path_along_worst_axis_1e-16_ohm_m2": 89.5}, "structure": {"cell": {"a": 3.181, "b": 17.016, "c": 4.449}, "sites": [["Sc", "4c", 0, 0.1076, 0.25], ["Sc", "4c", 0, 0.2903, 0.25], ["Zn", "4c", 0, 0.4604, 0.25], ["N", "4c", 0, 0.7007, 0.25]], "relaxed_in": "r²SCAN", "starting_structure": "a calculated one from the Alexandria database"}, "ground_state": {"method": "r²SCAN", "program": "dft", "energy_above_hull_meV_per_atom": 56, "magnetic_order": "none"}, "notes_on_the_results": {"notes": ["The plasma frequency is 4.28 eV along a, 2.18 along c and 1.35 along b, with a root mean square of 2.88.", "The resistivity times λ is 10.1 × 10⁻¹⁶ Ω m² along a, 30.7 along c and 89.5 along b, with a harmonic mean of 21.1."]}, "run_times": {"this_property": ["r²SCAN single point with band energies (8 atoms, 384 k-points, bands at 125 k-points): 15 s on 4 vCPUs (AMD EPYC).", "r²SCAN single point with band energies, 6 runs (8 atoms, 384 k-points): from 8 s (bands at 307 k-points) to 24 s (bands at 2,070 k-points) on 16 vCPUs, summing to 69 s.", "BoltzTraP2, band interpolation and Boltzmann transport, 4 runs (8 atoms, 5 bands): from 3 s (125 irreducible k-points) to 21 s (2,070 irreducible k-points) on 4 vCPUs (Intel Xeon), summing to 32 s.", "Together these used 22 vCPU-minutes."]}}